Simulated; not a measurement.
{"formula": "NdTiGe", "space_group": "P4/nmm", "property": "electric field gradients and quadrupole couplings", "method": {"name": "r²SCAN", "program": "our DFT code", "known_error": "In our tests on 74 crystals, none a known magnet or with a U, 83 quadrupole couplings lay typically 10% from the measured ones, but small ones can be far off, and in four salts with nearly degenerate d orbitals Fe's Mössbauer splittings were mostly 1.6 to 3 times too large."}, "notes": ["The gradients are for atoms at rest. Vzz is the tensor's principal value of largest size. A coupling is the size of eQVzz/h, for the isotope's tabulated quadrupole moment Q (Stone, IAEA, INDC(NDS)-0833, 2021).", "The gradients are those of the magnetic state, whose order, uneven filling of the orbitals or slight distortion can give a site a gradient or an asymmetry that the structure's symmetry forbids. Where it makes a site's atoms differ, the largest is given. An NQR line leaves out the hyperfine field of that order, which would split it.", "In our tests on five metals of lanthanides with 4f in the core, each relaxed in both codes, our DFT code's and VASP's gradients at atoms other than the lanthanide and Pt differed by up to a quarter, and small ones and their asymmetries by more.", "Any hyperfine field from the 4f moments of Nd is left out.", "The remaining notes are on the crystal's structure and ground state.", "A real form can lie above another if it is made at high pressure or temperature. DFT can also misrank two forms, as r²SCAN puts rutile above anatase, and hcp Co above bcc.", "Nd is calculated as trivalent, with its 4f electrons held in the core, so their moment and levels are left out. Its PAW file is pslibrary's, regenerated with an added f projector that was set by agreement with VASP.", "A non-collinear magnetic order, of which none was calculated, may be lower.", "r²SCAN can give a metal moments that are too large, or that the real one lacks, and can choose the wrong order."], "caution": "Some of these results are doubtful; see the notes after them.", "values": {"sites": {"Nd": {"Vzz_1e21_V_per_m2": null}, "Ti": {"Vzz_1e21_V_per_m2": -0.34, "asymmetry": 0.0, "Vzz_axis": "along c", "isotope": "49Ti", "quadrupole_coupling_size_MHz": 2.05, "highest_NQR_line_MHz": 0.44}, "Ge": {"Vzz_1e21_V_per_m2": 2.3, "asymmetry": 0.0, "isotope": "73Ge", "quadrupole_coupling_size_MHz": 10.9, "highest_NQR_line_MHz": 1.82}}}, "structure": {"origin_choice": 2, "cell": {"a": 4.113, "c": 8.051}, "sites": [["Nd", "2c", 0.25, 0.25, 0.3506], ["Ti", "2a", 0.75, 0.25, 0], ["Ge", "2c", 0.25, 0.25, 0.7773]], "relaxed_in": "r²SCAN", "starting_structure": "a measured one from the Crystallography Open Database"}, "ground_state": {"method": "r²SCAN", "program": "our DFT code", "energy_above_hull_meV_per_atom": 8, "magnetic_order_without_4f_moments": "ferromagnetic", "kind_of_order_is_decided_in_this_method": false}, "notes_on_the_results": {"notes": ["In 10²¹ V/m², Vzz comes out as −1.19 (asymmetry 0.00) at Nd. That isn't given as a value, since the 4f electrons are frozen as a round shell, which leaves out their own gradient.", "At Ge, a coarser mesh of k-points may change the gradient by up to a quarter, or by 0.04 × 10²¹ V/m² where it is small.", "The remaining notes are on the crystal's structure and ground state.", "The crystal lies 8 meV per atom above another structure of this formula, one built by analogy in space group I4/mmm.", "The magnetic order is undecided, since the lowest states are too close to rank with confidence."]}, "run_times": {"this_property": ["Our DFT code, r²SCAN single point with electric field gradients, 2 runs (6 atoms, spin-polarised): 26 s (1,352 k-points) and 48 s (2,744 k-points) on 16 vCPUs (AMD EPYC)."]}}